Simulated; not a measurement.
{"formula": "BaCu2F8", "space_group": "C2", "property": "band gap", "method": {"name": "HSE06, without phonons or spin–orbit coupling, but for the values that name the coupling", "program": "dft", "known_error": "In our one test on a compound with trivalent Cu, Ag or Au, the mixed-valent AgO, HSE06's gap was a few tenths of an eV narrower than the measured one, though it often overstates other metals' gaps between d levels."}, "notes": ["If this gap lies between the filled and the empty d levels of Cu, HSE06 may overstate it, since in pyrite it sets such levels over 1 eV farther apart than GW does (Zhang and Jiang, 2021, Front. Chem. 9, 747972).", "Coordinates of k are in the reciprocal axes of the conventional cell."], "caution": "The crystal's structure or ground state is in some doubt; see the notes after the results.", "structure": {"cell": {"a": 7.747, "b": 7.661, "c": 6.87, "beta": 123.14}, "sites": [["Ba", "2a", 0, 0, 0], ["Cu", "2b", 0, 0.2176, 0.5], ["Cu", "2b", 0, 0.7172, 0.5], ["F", "4c", -0.0641, 0.7206, 0.2113], ["F", "4c", 0.1285, 0.3803, 0.7123], ["F", "4c", 0.1275, 0.0548, 0.7117], ["F", "4c", 0.235, 0.2106, 0.3934]], "relaxed_in": "r²SCAN", "starting_structure": "a calculated one from the Open Quantum Materials Database"}, "values": {"band_gap_eV": 3.75, "gap_type": "direct", "valence_top_at": "zone-boundary point k = (0.5, 0.5, 0)", "conduction_bottom_at": "zone-boundary point k = (0.5, 0.5, 0)", "least_direct_gap_eV": 3.75, "band_gap_with_spin_orbit_eV": 3.74}, "ground_state": {"method": "r²SCAN", "program": "dft", "energy_above_hull_meV_per_atom": 77, "band_gap_eV": 1.67, "magnetic_order": "none"}, "notes_on_the_results": {"notes": ["The conduction bands are as low at a point near k = (0.52, 0.03, 0.13), to within 0.01 eV.", "The gap with spin–orbit coupling is HSE06's, less the 0.01 eV that the coupling takes from the gap in r²SCAN on this structure.", "In hindsight, the test on AgO probably shows no error of HSE06's.", "The remaining notes are on the crystal's structure and ground state.", "The crystal's relaxation moved far from the starting structure.", "Another structure of this formula, one built by analogy with a form of BaAu₂F₈, in space group I-4, lies 14 meV per atom below the crystal."]}, "run_times": {"this_property": ["HSE06 single point with band energies (11 atoms, 60 k-points, bands at 8 k-points): 16 s on 16 vCPUs (AMD EPYC).", "r²SCAN+SOC single point with band energies (11 atoms, 60 k-points, with a search for the band edges over many further k-points): 41 s on 16 vCPUs (Intel Xeon).", "Together these used 15 vCPU-minutes.", "Of these, the runs added for a study of the band edges with spin–orbit coupling (methods run: r²SCAN+SOC) used 11 vCPU-minutes.", "A calculation may also rest on runs that weren't added for it."]}}